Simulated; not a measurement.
{"material": "amorphous Hf₀.₆La₀.₄O₁.₃₁N₀.₃₃ on GaN", "family": "amorphous insulators on GaN and silicon carbide", "design": {"channel": "GaN", "host": "Hf", "guest": "La", "share": 0.4, "nitrogen": 0.2}, "what": "one periodic stack of amorphous Hf₀.₆La₀.₄O₁.₃₁N₀.₃₃ and GaN(0001), with two interfaces", "formula": "Ga120Hf24La16H18N134O60", "method": "Quenched from the melt with the learned potential PET-MAD, and partly relaxed in r²SCAN with the channel's inner planes held. The barriers use this stack's line-up, HSE06 edges for the channel, and dielectric-dependent PBE0 edges for the vibrating glass. The channel is two mirrored halves, whose backs are capped with hydrogen and face each other across a gap.", "check_against_measurements": {"summary": "Barriers for holes were compared with 18 photoemission values from three groups, mostly of simple oxides on GaN. A change of insulator within one group's values was 0.63 eV off, against 1.03 eV for predicting no change, but among the metal oxides alone it was hardly better than predicting no change. Barriers for electrons failed the same check (1.6 eV off, no better than no change), and oxynitrides, the interface's own dipole and the other properties are unchecked.", "properties": {"barrier for holes": {"bar": "missed, with an error in a change of 0.63 eV, where 0.5 was allowed and predicting no change gives 1.03", "least_change_taken_as_resolved": "0.65 eV"}}, "failed": {"barrier for electrons": "an error in a change of 1.63 eV, against a bar of 0.50 and 1.60 for predicting no change"}}, "known_limit": "Against 12 measured cases on GaN and SiC, ten of this method's conduction edges were within about 0.8 eV, as often high as low. MgO's was about 3 eV too low, and that of an oxide of Al and Ti 1.5 eV too high. So a change in the barrier for electrons between insulators was no better than predicting none.", "caveats": ["By our own rule, a cell is partly crystallised if its cations' strongest Bragg peak is over half a perfect crystal's. Glassy ones have 0.15 to 0.4 of it, and some lie between.", "The hybrid's gaps of these glasses can miss those of real films by about 2 eV either way. Silica's is 9.9 eV against a measured 8.9 (Afanas'ev and Stesmans, 2000), and MgO's barriers on GaN are 2.3 eV for holes and 0.1 for electrons, against a measured 1.2 and 2.8 (Supardan and colleagues, 2019)."], "against_photoemission": "This very pair wasn't compared. In the check's HfO₂ on GaN, the barrier for holes is 0.31 eV above the median of 2 series of measurements (whose values span 1.3 eV). Nitrogen moves the valence edge, and this design may miss by another amount.", "quench_ps": 13.8, "partly_crystallised": false, "strongest_bragg_peak_of_the_cations": 0.352, "barriers_ev": {"electrons": 1.849, "holes": -0.589}, "r2scan_gap_at_one_k_point_ev": 1.489, "largest_force_left_ev_angstrom": 0.123, "structure_from_learned_potential": {"lattice_angstrom": [[9.567, 5.524, 0.0], [-9.567, 5.524, 0.0], [0.0, 0.0, 46.728]], "sites_fractional": [["Ga", 0.0029, 0.5053, 0.5988], ["Ga", 0.1694, 0.8363, 0.5924], ["Ga", 0.0087, 0.0093, 0.6027], ["Ga", 0.1687, 0.3407, 0.6004], ["Ga", 0.3385, 0.6698, 0.5993], ["Ga", 0.3385, 0.1687, 0.6026], ["Ga", 0.499, 0.4968, 0.6048], ["Ga", 0.6678, 0.8324, 0.6035], ["Ga", 0.5059, 0.0046, 0.6001], ["Ga", 0.6713, 0.3375, 0.5977], ["Ga", 0.8289, 0.6678, 0.599], ["Ga", 0.833, 0.1674, 0.593], ["N", 0.1702, 0.6691, 0.5855], ["N", 0.3367, 0.0027, 0.586], ["N", 0.1717, 0.173, 0.5877], ["N", 0.3371, 0.5023, 0.587], ["N", 0.5057, 0.8366, 0.587], ["N", 0.502, 0.3352, 0.5869], ["N", 0.662, 0.6659, 0.5875], ["N", 0.8365, 0.0, 0.5882], ["N", 0.6701, 0.1708, 0.5842], ["N", 0.8382, 0.5064, 0.5856], ["N", 0.0005, 0.8376, 0.5876], ["N", 0.0001, 0.3367, 0.5862], ["Ga", 0.1677, 0.6658, 0.5434], ["Ga", 0.336, 0.0029, 0.544], ["Ga", 0.168, 0.1676, 0.5456], ["Ga", 0.3351, 0.5001, 0.5453], ["Ga", 0.5014, 0.8338, 0.5452], ["Ga", 0.4994, 0.3344, 0.5453], ["Ga", 0.6639, 0.6656, 0.5456], ["Ga", 0.8331, 0.9974, 0.5448], ["Ga", 0.6657, 0.1671, 0.543], ["Ga", 0.8337, 0.5007, 0.5441], ["Ga", 0.9983, 0.8339, 0.5442], ["Ga", 0.0018, 0.3348, 0.5437], ["N", 0.0, 0.5, 0.5312], ["N", 0.1667, 0.8333, 0.5312], ["N", 0.0, 0.0, 0.5312], ["N", 0.1667, 0.3333, 0.5312], ["N", 0.3333, 0.6667, 0.5312], ["N", 0.3333, 0.1667, 0.5312], ["N", 0.5, 0.5, 0.5312], ["N", 0.6667, 0.8333, 0.5312], ["N", 0.5, 0.0, 0.5312], ["N", 0.6667, 0.3333, 0.5312], ["N", 0.8333, 0.6667, 0.5312], ["N", 0.8333, 0.1667, 0.5312], ["Ga", 0.0, 0.5, 0.4893], ["Ga", 0.1667, 0.8333, 0.4893], ["Ga", 0.0, 0.0, 0.4893], ["Ga", 0.1667, 0.3333, 0.4893], ["Ga", 0.3333, 0.6667, 0.4893], ["Ga", 0.3333, 0.1667, 0.4893], ["Ga", 0.5, 0.5, 0.4893], ["Ga", 0.6667, 0.8333, 0.4893], ["Ga", 0.5, 0.0, 0.4893], ["Ga", 0.6667, 0.3333, 0.4893], ["Ga", 0.8333, 0.6667, 0.4893], ["Ga", 0.8333, 0.1667, 0.4893], ["N", 0.1667, 0.6667, 0.4756], ["N", 0.3333, 1.0, 0.4756], ["N", 0.1667, 0.1667, 0.4756], ["N", 0.3333, 0.5, 0.4756], ["N", 0.5, 0.8333, 0.4756], ["N", 0.5, 0.3333, 0.4756], ["N", 0.6667, 0.6667, 0.4756], ["N", 0.8333, 1.0, 0.4756], ["N", 0.6667, 0.1667, 0.4756], ["N", 0.8333, 0.5, 0.4756], ["N", 0.0, 0.8333, 0.4756], ["N", 1.0, 0.3333, 0.4756], ["Ga", 0.1667, 0.6667, 0.4337], ["Ga", 0.3333, 1.0, 0.4337], ["Ga", 0.1667, 0.1667, 0.4337], ["Ga", 0.3333, 0.5, 0.4337], ["Ga", 0.5, 0.8333, 0.4337], ["Ga", 0.5, 0.3333, 0.4337], ["Ga", 0.6667, 0.6667, 0.4337], ["Ga", 0.8333, 1.0, 0.4337], ["Ga", 0.6667, 0.1667, 0.4337], ["Ga", 0.8333, 0.5, 0.4337], ["Ga", 0.0, 0.8333, 0.4337], ["Ga", 1.0, 0.3333, 0.4337], ["N", 0.0, 0.5, 0.42], ["N", 0.1667, 0.8333, 0.42], ["N", 0.0, 0.0, 0.42], ["N", 0.1667, 0.3333, 0.42], ["N", 0.3333, 0.6667, 0.42], ["N", 0.3333, 0.1667, 0.42], ["N", 0.5, 0.5, 0.42], ["N", 0.6667, 0.8333, 0.42], ["N", 0.5, 0.0, 0.42], ["N", 0.6667, 0.3333, 0.42], ["N", 0.8333, 0.6667, 0.42], ["N", 0.8333, 0.1667, 0.42], ["Ga", 0.0, 0.5, 0.3781], ["Ga", 0.1667, 0.8333, 0.3781], ["Ga", 0.0, 0.0, 0.3781], ["Ga", 0.1667, 0.3333, 0.3781], ["Ga", 0.3333, 0.6667, 0.3781], ["Ga", 0.3333, 0.1667, 0.3781], ["Ga", 0.5, 0.5, 0.3781], ["Ga", 0.6667, 0.8333, 0.3781], ["Ga", 0.5, 0.0, 0.3781], ["Ga", 0.6667, 0.3333, 0.3781], ["Ga", 0.8333, 0.6667, 0.3781], ["Ga", 0.8333, 0.1667, 0.3781], ["N", 0.1667, 0.6667, 0.3644], ["N", 0.3333, 1.0, 0.3644], ["N", 0.1667, 0.1667, 0.3644], ["N", 0.3333, 0.5, 0.3644], ["N", 0.5, 0.8333, 0.3644], ["N", 0.5, 0.3333, 0.3644], ["N", 0.6667, 0.6667, 0.3644], ["N", 0.8333, 1.0, 0.3644], ["N", 0.6667, 0.1667, 0.3644], ["N", 0.8333, 0.5, 0.3644], ["N", 0.0, 0.8333, 0.3644], ["N", 1.0, 0.3333, 0.3644], ["H", 0.3333, 1.0, 0.3426], ["H", 0.1667, 0.1667, 0.3426], ["H", 0.3333, 0.5, 0.3426], ["H", 0.5, 0.8333, 0.3426], ["H", 0.6667, 0.6667, 0.3426], ["H", 0.6667, 0.1667, 0.3426], ["H", 0.8333, 0.5, 0.3426], ["H", 0.0, 0.8333, 0.3426], ["H", 1.0, 0.3333, 0.3426], ["Ga", 0.9987, 0.5025, 0.0006], ["Ga", 0.1662, 0.8352, 0.0008], ["Ga", 0.0006, 0.0011, 0.0004], ["Ga", 0.1656, 0.3333, 0.9991], ["Ga", 0.3284, 0.6664, 0.9989], ["Ga", 0.3307, 0.1668, 0.0008], ["Ga", 0.4956, 0.4979, 0.9998], ["Ga", 0.6621, 0.8328, 0.0105], ["Ga", 0.4974, 0.0059, 0.0022], ["Ga", 0.6659, 0.3387, 0.9998], ["Ga", 0.8334, 0.668, 0.0014], ["Ga", 0.8272, 0.1657, 0.9976], ["N", 0.1657, 0.668, 0.0145], ["N", 0.3298, 0.0017, 0.0152], ["N", 0.1636, 0.1679, 0.0142], ["N", 0.3322, 0.5026, 0.0133], ["N", 0.4953, 0.8347, 0.0143], ["N", 0.4975, 0.3338, 0.0139], ["N", 0.6634, 0.6647, 0.014], ["N", 0.8319, 0.0013, 0.0137], ["N", 0.6667, 0.1715, 0.0137], ["N", 0.8321, 0.5018, 0.0145], ["N", 0.9978, 0.8342, 0.0145], ["N", 0.9958, 0.3311, 0.012], ["Ga", 0.1665, 0.6668, 0.0557], ["Ga", 0.3322, 0.0004, 0.0563], ["Ga", 0.1669, 0.1674, 0.0556], ["Ga", 0.333, 0.5003, 0.0551], ["Ga", 0.4961, 0.8331, 0.0569], ["Ga", 0.4998, 0.3328, 0.0556], ["Ga", 0.6663, 0.6634, 0.0568], ["Ga", 0.8366, 0.0036, 0.0565], ["Ga", 0.6676, 0.1681, 0.0554], ["Ga", 0.8334, 0.4996, 0.0559], ["Ga", 0.0003, 0.8336, 0.0559], ["Ga", 0.9998, 0.3331, 0.0547], ["N", 0.0, 0.5, 0.0693], ["N", 0.1667, 0.8333, 0.0693], ["N", 0.0, 0.0, 0.0693], ["N", 0.1667, 0.3333, 0.0693], ["N", 0.3333, 0.6667, 0.0693], ["N", 0.3333, 0.1667, 0.0693], ["N", 0.5, 0.5, 0.0693], ["N", 0.6667, 0.8333, 0.0693], ["N", 0.5, 0.0, 0.0693], ["N", 0.6667, 0.3333, 0.0693], ["N", 0.8333, 0.6667, 0.0693], ["N", 0.8333, 0.1667, 0.0693], ["Ga", 0.0, 0.5, 0.1112], ["Ga", 0.1667, 0.8333, 0.1112], ["Ga", 0.0, 0.0, 0.1112], ["Ga", 0.1667, 0.3333, 0.1112], ["Ga", 0.3333, 0.6667, 0.1112], ["Ga", 0.3333, 0.1667, 0.1112], ["Ga", 0.5, 0.5, 0.1112], ["Ga", 0.6667, 0.8333, 0.1112], ["Ga", 0.5, 0.0, 0.1112], ["Ga", 0.6667, 0.3333, 0.1112], ["Ga", 0.8333, 0.6667, 0.1112], ["Ga", 0.8333, 0.1667, 0.1112], ["N", 0.1667, 0.6667, 0.1249], ["N", 0.3333, 1.0, 0.1249], ["N", 0.1667, 0.1667, 0.1249], ["N", 0.3333, 0.5, 0.1249], ["N", 0.5, 0.8333, 0.1249], ["N", 0.5, 0.3333, 0.1249], ["N", 0.6667, 0.6667, 0.1249], ["N", 0.8333, 1.0, 0.1249], ["N", 0.6667, 0.1667, 0.1249], ["N", 0.8333, 0.5, 0.1249], ["N", 0.0, 0.8333, 0.1249], ["N", 1.0, 0.3333, 0.1249], ["Ga", 0.1667, 0.6667, 0.1667], ["Ga", 0.3333, 1.0, 0.1667], ["Ga", 0.1667, 0.1667, 0.1667], ["Ga", 0.3333, 0.5, 0.1667], ["Ga", 0.5, 0.8333, 0.1667], ["Ga", 0.5, 0.3333, 0.1667], ["Ga", 0.6667, 0.6667, 0.1667], ["Ga", 0.8333, 1.0, 0.1667], ["Ga", 0.6667, 0.1667, 0.1667], ["Ga", 0.8333, 0.5, 0.1667], ["Ga", 0.0, 0.8333, 0.1667], ["Ga", 1.0, 0.3333, 0.1667], ["N", 0.0, 0.5, 0.1804], ["N", 0.1667, 0.8333, 0.1804], ["N", 0.0, 0.0, 0.1804], ["N", 0.1667, 0.3333, 0.1804], ["N", 0.3333, 0.6667, 0.1804], ["N", 0.3333, 0.1667, 0.1804], ["N", 0.5, 0.5, 0.1804], ["N", 0.6667, 0.8333, 0.1804], ["N", 0.5, 0.0, 0.1804], ["N", 0.6667, 0.3333, 0.1804], ["N", 0.8333, 0.6667, 0.1804], ["N", 0.8333, 0.1667, 0.1804], ["Ga", 0.0, 0.5, 0.2223], ["Ga", 0.1667, 0.8333, 0.2223], ["Ga", 0.0, 0.0, 0.2223], ["Ga", 0.1667, 0.3333, 0.2223], ["Ga", 0.3333, 0.6667, 0.2223], ["Ga", 0.3333, 0.1667, 0.2223], ["Ga", 0.5, 0.5, 0.2223], ["Ga", 0.6667, 0.8333, 0.2223], ["Ga", 0.5, 0.0, 0.2223], ["Ga", 0.6667, 0.3333, 0.2223], ["Ga", 0.8333, 0.6667, 0.2223], ["Ga", 0.8333, 0.1667, 0.2223], ["N", 0.1667, 0.6667, 0.236], ["N", 0.3333, 1.0, 0.236], ["N", 0.1667, 0.1667, 0.236], ["N", 0.3333, 0.5, 0.236], ["N", 0.5, 0.8333, 0.236], ["N", 0.5, 0.3333, 0.236], ["N", 0.6667, 0.6667, 0.236], ["N", 0.8333, 1.0, 0.236], ["N", 0.6667, 0.1667, 0.236], ["N", 0.8333, 0.5, 0.236], ["N", 0.0, 0.8333, 0.236], ["N", 1.0, 0.3333, 0.236], ["H", 0.3333, 1.0, 0.2578], ["H", 0.1667, 0.1667, 0.2578], ["H", 0.3333, 0.5, 0.2578], ["H", 0.5, 0.8333, 0.2578], ["H", 0.6667, 0.6667, 0.2578], ["H", 0.6667, 0.1667, 0.2578], ["H", 0.8333, 0.5, 0.2578], ["H", 0.0, 0.8333, 0.2578], ["H", 1.0, 0.3333, 0.2578], ["N", 0.8408, 0.0516, 0.6998], ["O", 0.4046, 0.837, 0.8625], ["Hf", 0.9395, 0.7712, 0.8211], ["O", 0.828, 0.6673, 0.9613], ["O", 0.4785, 0.5232, 0.7477], ["Hf", 0.2227, 0.3771, 0.8128], ["O", 0.9995, 0.8396, 0.9132], ["Hf", 0.1673, 0.7086, 0.7809], ["O", 0.3025, 0.4806, 0.6883], ["N", 0.1829, 0.9586, 0.8545], ["O", 0.0681, 0.7732, 0.7494], ["O", 0.8367, 0.2908, 0.7422], ["O", 0.5945, 0.7824, 0.8494], ["O", 0.8131, 0.6565, 0.6387], ["Hf", 0.5283, 0.1858, 0.6584], ["O", 0.1916, 0.3496, 0.9601], ["O", 0.9975, 0.4095, 0.6915], ["O", 0.4827, 0.4754, 0.6438], ["N", 0.7883, 0.7533, 0.7317], ["O", 0.5108, 0.3552, 0.9104], ["Hf", 0.9114, 0.4993, 0.871], ["O", 0.5421, 0.8947, 0.9195], ["La", 0.2852, 0.0871, 0.8101], ["O", 0.0608, 0.9383, 0.7938], ["N", 0.7755, 0.7276, 0.7964], ["O", 0.5427, 0.8345, 0.7924], ["Hf", 0.6322, 0.1885, 0.8425], ["N", 0.7904, 0.3769, 0.8396], ["Hf", 0.853, 0.8128, 0.8841], ["Hf", 0.9745, 0.8984, 0.7534], ["N", 0.8143, 0.9777, 0.8967], ["La", 0.6438, 0.1807, 0.9313], ["O", 0.4775, 0.0679, 0.6947], ["O", 0.2194, 0.2487, 0.8444], ["O", 0.0265, 0.0219, 0.642], ["Hf", 0.7137, 0.9189, 0.7293], ["O", 0.4602, 0.2104, 0.8485], ["La", 0.8719, 0.8614, 0.6715], ["O", 0.0052, 0.5258, 0.9615], ["O", 0.9087, 0.921, 0.8449], ["O", 0.3094, 0.1674, 0.9614], ["Hf", 0.1584, 0.0067, 0.9381], ["Hf", 0.3408, 0.3453, 0.9344], ["O", 0.6991, 0.3475, 0.6369], ["O", 0.7884, 0.1228, 0.9593], ["La", 0.9847, 0.1802, 0.8661], ["La", 0.5373, 0.5305, 0.6894], ["O", 0.2725, 0.274, 0.7837], ["Hf", 0.67, 0.5182, 0.9333], ["Hf", 0.8499, 0.5226, 0.6588], ["O", 0.0191, 0.2954, 0.8174], ["N", 0.1246, 0.0341, 0.7252], ["Hf", 0.1773, 0.5306, 0.6649], ["La", 0.2476, 0.9007, 0.7134], ["Hf", 0.2235, 0.8187, 0.874], ["La", 0.2207, 0.231, 0.6665], ["O", 0.9913, 0.9935, 0.9609], ["La", 0.7734, 0.9441, 0.8085], ["La", 0.3105, 0.5862, 0.7344], ["Hf", 0.4064, 0.7348, 0.8246], ["Hf", 0.9533, 0.2478, 0.7174], ["Hf", 0.3072, 0.1245, 0.8787], ["O", 0.1001, 0.6298, 0.8575], ["La", 0.4996, 0.8551, 0.6672], ["N", 0.5422, 0.0384, 0.6383], ["O", 0.1518, 0.3609, 0.6393], ["O", 0.0801, 0.5313, 0.755], ["O", 0.507, 0.4942, 0.9601], ["O", 0.3278, 0.8066, 0.7495], ["O", 0.0148, 0.5289, 0.6385], ["N", 0.3189, 0.8631, 0.8071], ["O", 0.369, 0.5385, 0.8356], ["O", 0.8442, 0.524, 0.9119], ["Hf", 0.3501, 0.8541, 0.938], ["N", 0.6826, 0.6764, 0.9077], ["O", 0.9638, 0.3594, 0.8889], ["O", 0.6715, 0.3597, 0.9607], ["O", 0.552, 0.7566, 0.7075], ["O", 0.9623, 0.6891, 0.6854], ["O", 0.479, 0.013, 0.9635], ["O", 0.6093, 0.1445, 0.7993], ["O", 0.3871, 0.096, 0.7578], ["O", 0.1459, 0.3064, 0.7324], ["O", 0.7067, 0.4149, 0.6916], ["O", 0.3289, 0.687, 0.96], ["La", 0.9246, 0.5544, 0.7258], ["O", 0.3253, 0.6745, 0.6384], ["Hf", 0.4738, 0.9665, 0.7763], ["La", 0.4976, 0.5267, 0.8729], ["N", 0.3135, 0.9882, 0.9082], ["O", 0.6788, 0.8301, 0.6431], ["O", 0.1671, 0.7016, 0.9132], ["O", 0.7273, 0.4603, 0.7588], ["O", 0.403, 0.291, 0.7081], ["Hf", 0.6746, 0.6076, 0.762], ["Hf", 0.9992, 0.6788, 0.9396], ["Hf", 0.6222, 0.9355, 0.8784], ["O", 0.2475, 0.6983, 0.693], ["O", 0.1937, 0.1647, 0.9085], ["O", 0.8666, 0.0049, 0.761], ["O", 0.2529, 0.5865, 0.796], ["N", 0.1675, 0.8462, 0.9606], ["N", 0.3247, 0.4675, 0.9052], ["Hf", 0.2673, 0.2221, 0.7407], ["O", 0.6122, 0.1182, 0.8837], ["La", 0.8835, 0.3838, 0.7932], ["O", 0.9883, 0.6308, 0.8032], ["La", 0.7514, 0.9008, 0.9421], ["La", 0.1395, 0.4749, 0.9254], ["La", 0.6016, 0.2347, 0.7312], ["O", 0.7433, 0.076, 0.8449], ["N", 0.3509, 0.161, 0.6423], ["O", 0.8643, 0.6644, 0.8592], ["O", 0.6103, 0.0143, 0.7431]]}, "structure_after_r2scan": {"lattice_angstrom": [[9.567, 5.524, 0.0], [-9.567, 5.524, 0.0], [0.0, 0.0, 46.728]], "sites_fractional": [["Ga", 0.0015, 0.5021, 0.5988], ["Ga", 0.1686, 0.8346, 0.5933], ["Ga", 0.0069, 0.006, 0.6031], ["Ga", 0.1681, 0.337, 0.6008], ["Ga", 0.337, 0.6674, 0.5997], ["Ga", 0.3382, 0.1673, 0.6032], ["Ga", 0.4993, 0.4965, 0.6044], ["Ga", 0.6672, 0.8303, 0.6034], ["Ga", 0.5054, 0.0027, 0.6004], ["Ga", 0.6691, 0.335, 0.5972], ["Ga", 0.8276, 0.6646, 0.5993], ["Ga", 0.8308, 0.1656, 0.5942], ["N", 0.1689, 0.6674, 0.5855], ["N", 0.3357, 0.0006, 0.5861], ["N", 0.1705, 0.1697, 0.5877], ["N", 0.3355, 0.5002, 0.587], ["N", 0.5043, 0.8341, 0.5869], ["N", 0.5007, 0.3339, 0.5866], ["N", 0.6625, 0.6648, 0.587], ["N", 0.836, 0.9993, 0.5881], ["N", 0.669, 0.169, 0.5839], ["N", 0.8373, 0.5041, 0.5852], ["N", 0.9994, 0.8351, 0.5875], ["N", 0.9994, 0.3339, 0.5862], ["Ga", 0.1677, 0.6658, 0.5438], ["Ga", 0.3357, 0.0026, 0.5444], ["Ga", 0.1679, 0.1674, 0.546], ["Ga", 0.3348, 0.4999, 0.5456], ["Ga", 0.5013, 0.8335, 0.5455], ["Ga", 0.499, 0.3341, 0.5454], ["Ga", 0.6641, 0.6655, 0.5457], ["Ga", 0.8331, 0.9977, 0.5452], ["Ga", 0.666, 0.167, 0.5432], ["Ga", 0.8337, 0.5007, 0.5442], ["Ga", 0.9982, 0.8337, 0.5447], ["Ga", 0.0012, 0.3341, 0.5442], ["N", 0.0, 0.5, 0.5312], ["N", 0.1667, 0.8333, 0.5312], ["N", 0.0, 0.0, 0.5312], ["N", 0.1667, 0.3333, 0.5312], ["N", 0.3333, 0.6667, 0.5312], ["N", 0.3333, 0.1667, 0.5312], ["N", 0.5, 0.5, 0.5312], ["N", 0.6667, 0.8333, 0.5312], ["N", 0.5, 0.0, 0.5312], ["N", 0.6667, 0.3333, 0.5312], ["N", 0.8333, 0.6667, 0.5312], ["N", 0.8333, 0.1667, 0.5312], ["Ga", 0.0, 0.5, 0.4893], ["Ga", 0.1667, 0.8333, 0.4893], ["Ga", 0.0, 0.0, 0.4893], ["Ga", 0.1667, 0.3333, 0.4893], ["Ga", 0.3333, 0.6667, 0.4893], ["Ga", 0.3333, 0.1667, 0.4893], ["Ga", 0.5, 0.5, 0.4893], ["Ga", 0.6667, 0.8333, 0.4893], ["Ga", 0.5, 0.0, 0.4893], ["Ga", 0.6667, 0.3333, 0.4893], ["Ga", 0.8333, 0.6667, 0.4893], ["Ga", 0.8333, 0.1667, 0.4893], ["N", 0.1667, 0.6667, 0.4756], ["N", 0.3333, 1.0, 0.4756], ["N", 0.1667, 0.1667, 0.4756], ["N", 0.3333, 0.5, 0.4756], ["N", 0.5, 0.8333, 0.4756], ["N", 0.5, 0.3333, 0.4756], ["N", 0.6667, 0.6667, 0.4756], ["N", 0.8333, 1.0, 0.4756], ["N", 0.6667, 0.1667, 0.4756], ["N", 0.8333, 0.5, 0.4756], ["N", 0.0, 0.8333, 0.4756], ["N", 1.0, 0.3333, 0.4756], ["Ga", 0.1667, 0.6667, 0.4337], ["Ga", 0.3333, 1.0, 0.4337], ["Ga", 0.1667, 0.1667, 0.4337], ["Ga", 0.3333, 0.5, 0.4337], ["Ga", 0.5, 0.8333, 0.4337], ["Ga", 0.5, 0.3333, 0.4337], ["Ga", 0.6667, 0.6667, 0.4337], ["Ga", 0.8333, 1.0, 0.4337], ["Ga", 0.6667, 0.1667, 0.4337], ["Ga", 0.8333, 0.5, 0.4337], ["Ga", 0.0, 0.8333, 0.4337], ["Ga", 1.0, 0.3333, 0.4337], ["N", 0.0, 0.5, 0.42], ["N", 0.1667, 0.8333, 0.42], ["N", 0.0, 0.0, 0.42], ["N", 0.1667, 0.3333, 0.42], ["N", 0.3333, 0.6667, 0.42], ["N", 0.3333, 0.1667, 0.42], ["N", 0.5, 0.5, 0.42], ["N", 0.6667, 0.8333, 0.42], ["N", 0.5, 0.0, 0.42], ["N", 0.6667, 0.3333, 0.42], ["N", 0.8333, 0.6667, 0.42], ["N", 0.8333, 0.1667, 0.42], ["Ga", 0.0, 0.5, 0.3781], ["Ga", 0.1667, 0.8333, 0.3781], ["Ga", 0.0, 0.0, 0.3781], ["Ga", 0.1667, 0.3333, 0.3781], ["Ga", 0.3333, 0.6667, 0.3781], ["Ga", 0.3333, 0.1667, 0.3781], ["Ga", 0.5, 0.5, 0.3781], ["Ga", 0.6667, 0.8333, 0.3781], ["Ga", 0.5, 0.0, 0.3781], ["Ga", 0.6667, 0.3333, 0.3781], ["Ga", 0.8333, 0.6667, 0.3781], ["Ga", 0.8333, 0.1667, 0.3781], ["N", 0.1667, 0.6667, 0.3644], ["N", 0.3333, 1.0, 0.3644], ["N", 0.1667, 0.1667, 0.3644], ["N", 0.3333, 0.5, 0.3644], ["N", 0.5, 0.8333, 0.3644], ["N", 0.5, 0.3333, 0.3644], ["N", 0.6667, 0.6667, 0.3644], ["N", 0.8333, 1.0, 0.3644], ["N", 0.6667, 0.1667, 0.3644], ["N", 0.8333, 0.5, 0.3644], ["N", 0.0, 0.8333, 0.3644], ["N", 1.0, 0.3333, 0.3644], ["H", 0.3333, 1.0, 0.3426], ["H", 0.1667, 0.1667, 0.3426], ["H", 0.3333, 0.5, 0.3426], ["H", 0.5, 0.8333, 0.3426], ["H", 0.6667, 0.6667, 0.3426], ["H", 0.6667, 0.1667, 0.3426], ["H", 0.8333, 0.5, 0.3426], ["H", 0.0, 0.8333, 0.3426], ["H", 1.0, 0.3333, 0.3426], ["Ga", 1.0, 0.5003, 0.0004], ["Ga", 0.1673, 0.8332, 0.0005], ["Ga", 0.0017, 0.9989, 1.0], ["Ga", 0.1669, 0.3313, 0.9989], ["Ga", 0.3291, 0.6637, 0.9989], ["Ga", 0.3316, 0.1647, 0.0008], ["Ga", 0.4971, 0.496, 0.9994], ["Ga", 0.6638, 0.8321, 0.0096], ["Ga", 0.4983, 0.0041, 0.0022], ["Ga", 0.6668, 0.3362, 0.9995], ["Ga", 0.8352, 0.6659, 0.0008], ["Ga", 0.8283, 0.1632, 0.9973], ["N", 0.1668, 0.6658, 0.0146], ["N", 0.3309, 0.0002, 0.0154], ["N", 0.1645, 0.166, 0.0142], ["N", 0.3337, 0.5002, 0.0133], ["N", 0.4965, 0.8329, 0.0143], ["N", 0.4986, 0.3323, 0.0139], ["N", 0.6651, 0.6637, 0.0137], ["N", 0.8338, 0.9999, 0.0139], ["N", 0.668, 0.1696, 0.0138], ["N", 0.8332, 0.5, 0.0144], ["N", 0.9986, 0.8323, 0.0145], ["N", 0.9974, 0.3293, 0.0121], ["Ga", 0.1665, 0.6667, 0.0555], ["Ga", 0.3322, 0.0002, 0.0561], ["Ga", 0.1669, 0.1672, 0.0554], ["Ga", 0.333, 0.4999, 0.0549], ["Ga", 0.4965, 0.833, 0.0566], ["Ga", 0.4999, 0.3326, 0.0553], ["Ga", 0.6665, 0.6634, 0.0564], ["Ga", 0.8365, 0.0033, 0.0562], ["Ga", 0.6677, 0.1681, 0.0552], ["Ga", 0.8335, 0.4995, 0.0556], ["Ga", 0.0004, 0.8334, 0.0556], ["Ga", 0.9999, 0.3329, 0.0544], ["N", 0.0, 0.5, 0.0693], ["N", 0.1667, 0.8333, 0.0693], ["N", 0.0, 0.0, 0.0693], ["N", 0.1667, 0.3333, 0.0693], ["N", 0.3333, 0.6667, 0.0693], ["N", 0.3333, 0.1667, 0.0693], ["N", 0.5, 0.5, 0.0693], ["N", 0.6667, 0.8333, 0.0693], ["N", 0.5, 0.0, 0.0693], ["N", 0.6667, 0.3333, 0.0693], ["N", 0.8333, 0.6667, 0.0693], ["N", 0.8333, 0.1667, 0.0693], ["Ga", 0.0, 0.5, 0.1112], ["Ga", 0.1667, 0.8333, 0.1112], ["Ga", 0.0, 0.0, 0.1112], ["Ga", 0.1667, 0.3333, 0.1112], ["Ga", 0.3333, 0.6667, 0.1112], ["Ga", 0.3333, 0.1667, 0.1112], ["Ga", 0.5, 0.5, 0.1112], ["Ga", 0.6667, 0.8333, 0.1112], ["Ga", 0.5, 0.0, 0.1112], ["Ga", 0.6667, 0.3333, 0.1112], ["Ga", 0.8333, 0.6667, 0.1112], ["Ga", 0.8333, 0.1667, 0.1112], ["N", 0.1667, 0.6667, 0.1249], ["N", 0.3333, 1.0, 0.1249], ["N", 0.1667, 0.1667, 0.1249], ["N", 0.3333, 0.5, 0.1249], ["N", 0.5, 0.8333, 0.1249], ["N", 0.5, 0.3333, 0.1249], ["N", 0.6667, 0.6667, 0.1249], ["N", 0.8333, 1.0, 0.1249], ["N", 0.6667, 0.1667, 0.1249], ["N", 0.8333, 0.5, 0.1249], ["N", 0.0, 0.8333, 0.1249], ["N", 1.0, 0.3333, 0.1249], ["Ga", 0.1667, 0.6667, 0.1667], ["Ga", 0.3333, 1.0, 0.1667], ["Ga", 0.1667, 0.1667, 0.1667], ["Ga", 0.3333, 0.5, 0.1667], ["Ga", 0.5, 0.8333, 0.1667], ["Ga", 0.5, 0.3333, 0.1667], ["Ga", 0.6667, 0.6667, 0.1667], ["Ga", 0.8333, 1.0, 0.1667], ["Ga", 0.6667, 0.1667, 0.1667], ["Ga", 0.8333, 0.5, 0.1667], ["Ga", 0.0, 0.8333, 0.1667], ["Ga", 1.0, 0.3333, 0.1667], ["N", 0.0, 0.5, 0.1804], ["N", 0.1667, 0.8333, 0.1804], ["N", 0.0, 0.0, 0.1804], ["N", 0.1667, 0.3333, 0.1804], ["N", 0.3333, 0.6667, 0.1804], ["N", 0.3333, 0.1667, 0.1804], ["N", 0.5, 0.5, 0.1804], ["N", 0.6667, 0.8333, 0.1804], ["N", 0.5, 0.0, 0.1804], ["N", 0.6667, 0.3333, 0.1804], ["N", 0.8333, 0.6667, 0.1804], ["N", 0.8333, 0.1667, 0.1804], ["Ga", 0.0, 0.5, 0.2223], ["Ga", 0.1667, 0.8333, 0.2223], ["Ga", 0.0, 0.0, 0.2223], ["Ga", 0.1667, 0.3333, 0.2223], ["Ga", 0.3333, 0.6667, 0.2223], ["Ga", 0.3333, 0.1667, 0.2223], ["Ga", 0.5, 0.5, 0.2223], ["Ga", 0.6667, 0.8333, 0.2223], ["Ga", 0.5, 0.0, 0.2223], ["Ga", 0.6667, 0.3333, 0.2223], ["Ga", 0.8333, 0.6667, 0.2223], ["Ga", 0.8333, 0.1667, 0.2223], ["N", 0.1667, 0.6667, 0.236], ["N", 0.3333, 1.0, 0.236], ["N", 0.1667, 0.1667, 0.236], ["N", 0.3333, 0.5, 0.236], ["N", 0.5, 0.8333, 0.236], ["N", 0.5, 0.3333, 0.236], ["N", 0.6667, 0.6667, 0.236], ["N", 0.8333, 1.0, 0.236], ["N", 0.6667, 0.1667, 0.236], ["N", 0.8333, 0.5, 0.236], ["N", 0.0, 0.8333, 0.236], ["N", 1.0, 0.3333, 0.236], ["H", 0.3333, 1.0, 0.2578], ["H", 0.1667, 0.1667, 0.2578], ["H", 0.3333, 0.5, 0.2578], ["H", 0.5, 0.8333, 0.2578], ["H", 0.6667, 0.6667, 0.2578], ["H", 0.6667, 0.1667, 0.2578], ["H", 0.8333, 0.5, 0.2578], ["H", 0.0, 0.8333, 0.2578], ["H", 1.0, 0.3333, 0.2578], ["N", 0.8273, 0.0351, 0.6992], ["O", 0.4011, 0.8311, 0.8629], ["Hf", 0.9173, 0.7434, 0.8195], ["O", 0.8304, 0.66, 0.961], ["O", 0.4704, 0.5081, 0.7466], ["Hf", 0.2164, 0.368, 0.8117], ["O", 0.0053, 0.8316, 0.9124], ["Hf", 0.1584, 0.6946, 0.7811], ["O", 0.298, 0.4691, 0.6874], ["N", 0.1965, 0.968, 0.8574], ["O", 0.0601, 0.7572, 0.7487], ["O", 0.8306, 0.2742, 0.7415], ["O", 0.5865, 0.771, 0.8497], ["O", 0.8121, 0.6476, 0.6384], ["Hf", 0.5274, 0.1817, 0.659], ["O", 0.1924, 0.3429, 0.9601], ["O", 0.9916, 0.3943, 0.6905], ["O", 0.4893, 0.479, 0.643], ["N", 0.7815, 0.7371, 0.7305], ["O", 0.512, 0.3461, 0.9101], ["Hf", 0.9109, 0.4898, 0.8706], ["O", 0.5457, 0.8916, 0.9195], ["La", 0.2693, 0.0761, 0.8122], ["O", 0.0482, 0.9112, 0.7934], ["N", 0.7542, 0.7064, 0.7962], ["O", 0.5322, 0.8228, 0.7932], ["Hf", 0.6281, 0.1811, 0.8417], ["N", 0.7909, 0.3655, 0.8393], ["Hf", 0.8562, 0.8029, 0.8836], ["Hf", 0.9678, 0.8828, 0.7524], ["N", 0.8146, 0.9682, 0.8958], ["La", 0.6439, 0.1718, 0.931], ["O", 0.471, 0.0536, 0.6937], ["O", 0.2107, 0.2406, 0.8428], ["O", 0.0213, 0.0105, 0.6422], ["Hf", 0.7058, 0.9059, 0.7297], ["O", 0.4639, 0.2148, 0.8474], ["La", 0.8654, 0.8483, 0.6723], ["O", 0.0069, 0.5193, 0.9615], ["O", 0.9027, 0.9015, 0.8436], ["O", 0.3099, 0.1605, 0.9617], ["Hf", 0.1594, 0.0005, 0.9382], ["Hf", 0.3439, 0.3403, 0.9347], ["O", 0.6955, 0.3404, 0.6357], ["O", 0.7911, 0.1187, 0.9594], ["La", 0.9854, 0.1731, 0.865], ["La", 0.5323, 0.5179, 0.6898], ["O", 0.2607, 0.2608, 0.7828], ["Hf", 0.6724, 0.5113, 0.9328], ["Hf", 0.8455, 0.5106, 0.6587], ["O", 0.0119, 0.2804, 0.8157], ["N", 0.1147, 0.0152, 0.7235], ["Hf", 0.174, 0.5207, 0.665], ["La", 0.2405, 0.8857, 0.7135], ["Hf", 0.2224, 0.8165, 0.8748], ["La", 0.2103, 0.216, 0.6686], ["O", 0.9933, 0.9879, 0.9608], ["La", 0.7648, 0.9304, 0.8084], ["La", 0.3001, 0.5703, 0.7345], ["Hf", 0.3967, 0.722, 0.8255], ["Hf", 0.9464, 0.2319, 0.7166], ["Hf", 0.3296, 0.1287, 0.8815], ["O", 0.0955, 0.6308, 0.8567], ["La", 0.5003, 0.8508, 0.6677], ["N", 0.5458, 0.0373, 0.6382], ["O", 0.1484, 0.3491, 0.6393], ["O", 0.0751, 0.5157, 0.7545], ["O", 0.5111, 0.4902, 0.9601], ["O", 0.3199, 0.7927, 0.75], ["O", 0.011, 0.5192, 0.638], ["N", 0.3079, 0.8511, 0.8075], ["O", 0.362, 0.527, 0.8358], ["O", 0.8447, 0.5138, 0.9119], ["Hf", 0.353, 0.8471, 0.9383], ["N", 0.6854, 0.669, 0.9074], ["O", 0.9713, 0.3555, 0.888], ["O", 0.6718, 0.3516, 0.9606], ["O", 0.5484, 0.7445, 0.7066], ["O", 0.9547, 0.6747, 0.6851], ["O", 0.4809, 0.0056, 0.9638], ["O", 0.6079, 0.1349, 0.7984], ["O", 0.3753, 0.0857, 0.757], ["O", 0.1395, 0.2846, 0.7293], ["O", 0.6973, 0.3937, 0.69], ["O", 0.3318, 0.6792, 0.9603], ["La", 0.9182, 0.5385, 0.7258], ["O", 0.321, 0.67, 0.6384], ["Hf", 0.4633, 0.952, 0.7772], ["La", 0.4989, 0.5199, 0.8719], ["N", 0.3227, 0.9835, 0.9097], ["O", 0.6774, 0.8256, 0.6424], ["O", 0.1699, 0.6937, 0.9135], ["O", 0.7165, 0.4437, 0.7571], ["O", 0.3949, 0.2751, 0.7076], ["Hf", 0.6649, 0.5907, 0.7609], ["Hf", 0.0015, 0.6706, 0.9391], ["Hf", 0.6188, 0.9278, 0.8777], ["O", 0.2398, 0.6837, 0.693], ["O", 0.203, 0.1599, 0.9089], ["O", 0.8599, 0.9899, 0.7607], ["O", 0.2446, 0.5744, 0.7962], ["N", 0.1679, 0.8388, 0.9605], ["N", 0.328, 0.4603, 0.9054], ["Hf", 0.2625, 0.2011, 0.7408], ["O", 0.6068, 0.1124, 0.8831], ["La", 0.8765, 0.3639, 0.7922], ["O", 0.9724, 0.6096, 0.8012], ["La", 0.7513, 0.8931, 0.9407], ["La", 0.1418, 0.4681, 0.925], ["La", 0.5942, 0.2167, 0.7316], ["O", 0.7381, 0.0645, 0.8448], ["N", 0.3499, 0.1582, 0.6426], ["O", 0.8502, 0.6453, 0.8589], ["O", 0.5983, 0.9971, 0.7432]]}, "definitions": "The barrier for holes is the channel's valence edge less the insulator's, and that for electrons is the insulator's conduction edge less the channel's. By our own rule, the glass's valence edge passes over one filled level for every 20 anions, which in oxides usually puts it 0.2 to 0.7 eV under the highest, and with nitrogen can put it further. Its conduction edge passes over up to as many empty levels that are spread over fewer than ten atoms.", "run_times": ["r²SCAN and HSE06 on the channel's crystal (4 atoms): 11 s on 16 vCPUs (Intel Xeon).", "melt, quench and vibrations of the glass with PET-MAD, 6 runs (100 atoms): 1,857 to 4,046 s each on 4 vCPUs (AMD EPYC).", "r²SCAN relaxation of the glass in the DFT code, 6 runs (100 atoms): 203 to 809 s each on 16 vCPUs (Intel Xeon).", "levels of the glass in the DFT code, once with HSE06 and twice with dielectric-dependent PBE0, 6 runs (100 atoms): 715 to 841 s each on 16 vCPUs (Intel Xeon).", "melt and quench of the insulator on the channel with PET-MAD, 10 runs (282 atoms): 498 to 2,034 s each on 16 vCPUs (AMD EPYC, Intel Xeon).", "r²SCAN relaxation of the stack in the DFT code, 10 runs (372 atoms): 534 to 1,043 s each on 16 vCPUs (AMD EPYC, Intel Xeon)."]}